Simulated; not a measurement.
{"formula": "CaNiPd3O8", "space_group": "R-3m", "property": "lattice thermal conductivity", "of": {"temperature_K": 300}, "method": {"name": "the phonons' Boltzmann equation with three-phonon, four-phonon and isotope scattering but none by spins, and wave-like tunnelling between branches, on forces from r²SCAN+U", "program": "The DFT code, phono3py 4.13 and FourPhonon 1.3, with our own scripts for the force constants", "known_error": "In our test of r²SCAN near 300 K on 44 crystals that are bonded in three dimensions, it lay typically 13% above single crystals' measured values and 50% above polycrystals', and one in ten was off by a factor of 2. None of those was a metal or a magnet, or held hydrogen."}, "notes": ["Ni and Pd are ordered here on sites with like surroundings, over which a real sample may mix them at random. The conductivity is the ordered model's. Scattering by disorder is left out, so the disordered alloy's may be several times lower, above all where it mixes unlike masses.", "The conductivity is a mean over directions, for the perfect lattice as it is at 0 K, whether or not that survives to this temperature.", "The force constants were fitted to the forces in 46 randomly displaced supercells, with Born charges found by perturbation theory with PBEsol+U, on the crystal as relaxed in that, with a U of 6.2 eV on Ni.", "The strongest bonds set the cubic forces' share, which says little of a loosely held atom.", "The carriers' medians are weighted by the heat that each mode carries, and that of the free path needn't be the product of the other two. These medians follow whichever modes still carry the heat, so more scattering can raise them.", "The carriers' speed along a direction is only its part that way, and the figures that name no direction are of the mean.", "Branches are counted from the lowest at each wavevector.", "The phonons' mesh has 729 wavevectors, and a listed mode's share of the heat is that of all its equivalent wavevectors together. The modes nearest Γ also stand for the longer waves that the mesh misses, so their shares, and those of the lowest frequencies, depend on the mesh.", "Tunnelling between branches is in the conductivity, and is left out of the shares of the heat and of the medians.", "An element's sites are numbered in the order in which the structure lists them.", "The heat capacity and the diffusivity too are the vibrations' alone.", "Wavevectors q are in the reciprocal axes of the conventional cell.", "The remaining notes are on the crystal's structure and ground state.", "In our tests on oxides of divalent Mn or Ni, the gap in r²SCAN with a U was mostly too narrow, by up to 1.8 eV.", "r²SCAN+U can choose the wrong magnetic order, or give one to a crystal that really has none."], "structure": {"cell": {"a": 6.049, "c": 16.507}, "sites": [["Ca", "3a", 0, 0, 0], ["Ni", "3b", 0, 0, 0.5], ["Pd", "9d", 0.5, 0, 0.5], ["O", "6c", 0, 0, 0.227], ["O", "18h", 0.1605, 0.8395, 0.1032]], "relaxed_in": "r²SCAN+U (U = 2.4 eV on Ni)", "starting_structure": "a calculated one, made by putting other elements into a structure from the Materials Project or the Crystallography Open Database and relaxing it with the learned potential PET-OMat"}, "values": {"conductivity_W_per_m_K": 19, "conductivity_by_axis_W_per_m_K": {"a": 26, "b": 26, "c": 5.2}, "isotopically_pure_conductivity_W_per_m_K": 20, "conductivity_in_100_nm_grains_W_per_m_K": 10, "conductivity_by_axis_within_one_100_nm_grain_W_per_m_K": {"a": 14, "b": 14, "c": 2.8}, "frequency_below_which_heat_is_carried_in_100_nm_grains_cm-1": {"50%": 102, "90%": 288}, "percent_of_heat_by_the_lowest_three_branches_in_100_nm_grains": 63, "lattice_thermal_diffusivity_mm2_per_s": 8.5, "isochoric_heat_capacity_MJ_per_m3_K": 2.28, "heat_carriers": {"median_free_path_nm": 80, "median_speed_km_per_s": 3.7, "median_lifetime_ps": 19, "percent_of_heat_capacity_that_carries_half_the_heat": 1.4}, "heat_carriers_along_the_best_direction": {"median_speed_km_per_s": 3.3, "median_lifetime_ps": 18, "percent_of_heat_capacity_that_carries_half_the_heat": 0.84}, "heat_carriers_along_the_worst_direction": {"median_speed_km_per_s": 1.9, "median_lifetime_ps": 29, "percent_of_heat_capacity_that_carries_half_the_heat": 0.33}, "frequency_below_which_heat_is_carried_cm-1": {"50%": 79, "90%": 197}, "percent_of_heat_by_frequency_cm-1": {"0 to 50": 27, "50 to 100": 39, "100 to 150": 18, "150 to 200": 6, "200 to 250": 3, "250 to 300": 2, "over 300": 5}, "percent_of_heat_by_branch": {"1": 14, "2": 30, "3": 34, "4": 4, "5": 2, "6": 3, "7 to 39": 13}, "modes_that_carry_the_most_heat": [{"branch": 3, "at": "q = (1/9, 0, 0)", "equivalent_wavevectors": 6, "frequency_cm-1": 47, "speed_km_per_s": 6.5, "lifetime_ps": 110, "percent_of_heat": 8.6}, {"branch": 2, "at": "q = (1/9, 0, 0)", "equivalent_wavevectors": 6, "frequency_cm-1": 27, "speed_km_per_s": 3.9, "lifetime_ps": 170, "percent_of_heat": 4.8}, {"branch": 3, "at": "q = (1/9, 0, 1/3)", "equivalent_wavevectors": 6, "frequency_cm-1": 50, "speed_km_per_s": 5.9, "lifetime_ps": 58, "percent_of_heat": 3.3}, {"branch": 2, "at": "q = (0, 1/9, 1/3)", "equivalent_wavevectors": 6, "frequency_cm-1": 30, "speed_km_per_s": 3.5, "lifetime_ps": 140, "percent_of_heat": 2.7}, {"branch": 3, "at": "q = (1/9, 1/9, 1/3)", "equivalent_wavevectors": 12, "frequency_cm-1": 82, "speed_km_per_s": 6.1, "lifetime_ps": 23, "percent_of_heat": 2.2}, {"branch": 3, "at": "q = (0, 1/9, 1/3)", "equivalent_wavevectors": 6, "frequency_cm-1": 52, "speed_km_per_s": 6.0, "lifetime_ps": 34, "percent_of_heat": 2.0}, {"branch": 2, "at": "q = (1/9, 1/9, 1/3)", "equivalent_wavevectors": 12, "frequency_cm-1": 50, "speed_km_per_s": 3.9, "lifetime_ps": 46, "percent_of_heat": 1.8}, {"branch": 3, "at": "q = (1/9, 1/9, 0)", "equivalent_wavevectors": 6, "frequency_cm-1": 80, "speed_km_per_s": 6.3, "lifetime_ps": 26, "percent_of_heat": 1.5}], "heat_capacity_weighted_anharmonic_linewidth_percent_of_frequency": 0.95, "cubic_forces_at_classical_thermal_displacements_percent_of_harmonic": 14, "four_phonon_percent_of_heat_carrying_phonons_scattering": 4, "tunnelling_percent_of_conductivity": 2}, "ground_state": {"method": "r²SCAN+U", "program": "dft", "energy_above_hull_meV_per_atom": 1, "magnetic_order": "antiferromagnetic"}, "notes_on_the_results": {"notes": ["The forces are those of the antiferromagnetic state that was calculated, at 0 K. Its spins then have less symmetry than the crystal, so the fit averages the force constants over their domains, and misses the harmonic forces by 0.8%. Heat that the spins carry is left out, and so is their scattering of phonons. That scattering would lower the lattice's part, above all where the spins are disordered. In our test at 300 K, MnF₂, MnO and MnTe, and NiO and Fe₂O₃ with a U, came out at 0.7 to 1.4 times their measured conductivities, but Cr₂O₃ at 3.4 times.", "The conductivity would be 5% higher without four-phonon scattering, and unchanged in the relaxation-time approximation.", "Our own correction for the longest sound waves, which phono3py's mesh samples poorly, gives 11% of the conductivity.", "The grains' walls are taken to scatter every phonon. The conductivity in grains includes 0.39 W/(m K) of tunnelling, which was calculated again with the walls' scattering added to the modes' widths. The values by axis within one grain include tunnelling.", "By the fitted force constants, the lowest optical mode at Γ is 139 cm⁻¹, with 69% of its kinetic energy on Ca and 25% on Pd; and the lowest mode of the waves that double the cell, at q = (0, 0, 3/2), is 45 cm⁻¹, moving the atoms mostly perpendicular to c, with 66% of its kinetic energy on Pd, 24% on O (16% on O2) and 11% on Ni. A mode can be low because its atoms are heavy, so these shares needn't show which atom is held most loosely.", "A separate calculation of its harmonic spectrum, by frozen waves, found no imaginary mode at its own wavevectors."]}, "run_times": {"this_property": ["Drawing of randomly displaced supercells: 2 s on 4 vCPUs (AMD EPYC).", "r²SCAN+U single point, 50 runs (spin-polarised): from 34 s (78 atoms, 6 k-points) to 3.5 min (130 atoms, 12 k-points) on 16 vCPUs (AMD EPYC), summing to 64 min.", "PBEsol+U single point (26 atoms, 30 k-points, spin-polarised): 23 s on 4 vCPUs (AMD EPYC).", "PBEsol+U single point (26 atoms, 108 k-points, spin-polarised): 24 s on 16 vCPUs (AMD EPYC).", "PBEsol+U relaxation (26 atoms, 30 k-points, spin-polarised, 6 steps): 20 s on 16 vCPUs (AMD EPYC).", "PBEsol+U single point with band energies, 3 runs (26 atoms, 108 k-points, spin-polarised): from 33 s (bands at 39 k-points) to 64 s (bands at 78 k-points) on 16 vCPUs (AMD EPYC), summing to 2.3 min.", "PBEsol+U DFPT permittivity and Born charges with their ground state (26 atoms, 64 k-points, further k-points of its own for the field's response, spin-polarised): 3.0 min on 16 vCPUs (AMD EPYC).", "phono3py and FourPhonon, phonon Boltzmann transport with three-phonon scattering and randomly sampled four-phonon processes, after a fit of force constants to given forces (13 atoms, 729 three-phonon q-points): 3.6 min on 16 vCPUs (AMD EPYC).", "Together these used 20 vCPU-hours."]}}